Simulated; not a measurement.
{"formula": "V2O5", "space_group": "Pmmn", "property": "band gap", "method": {"name": "HSE06, without phonons or spin–orbit coupling, but for the values that name the coupling", "program": "dft", "known_error": "In our tests on 25 oxides of early transition metals to which it gave 2 to 4 eV, HSE06 missed the measured gap, mostly an edge of absorption, by 0.4 eV on average, and was usually too wide."}, "notes": ["HSE06's band edges were sought on its k-mesh, at points where the ground state's bands lie at or near their edges, and where its own levels pointed to a narrower gap. So a place that symmetry doesn't fix is usually taken from those bands, and is only rough.", "Coordinates of k are in the reciprocal axes of the conventional cell.", "The remaining notes are on the crystal's structure and ground state.", "A real form can lie above another if it is made at high pressure or temperature. DFT can also misrank two forms, as r²SCAN puts rutile above anatase, and hcp Co above bcc."], "caution": "The crystal's structure or ground state is in some doubt; see the notes after the results.", "values": {"band_gap_eV": 3.26, "gap_type": "indirect", "valence_top_at": "near k = (0.47, 0, 0.5)", "conduction_bottom_at": "Γ", "least_direct_gap_eV": 3.63, "least_direct_gap_at": "zone-boundary point k = (0, 0, 0.5)", "band_gap_with_spin_orbit_eV": 3.26}, "measured": ["The measured optical gap is 2.35 eV, at an unstated temperature, from Tauc plots of absorption spectra, on a single crystal, taken here to be of the form with space group Pmmn (quoted by Gorelov et al., arXiv:2204.13580, 2022).", "A measured optical gap includes the effect of vibrations, which usually narrow it, by as much as 1 eV in the widest gaps. The exciton's binding lowers it too, and only some calculations include that. It can lie above a calculated one where the gap is indirect or forbidden, or where it is read from a Tauc plot, which depends on the kind of transition that is assumed.", "Measured: band gap 2.3 eV.", "Measured: band gap 2.2 eV (indirect).", "Measured: optical gap 2.47 eV (orthorhombic alpha-V2O5, powder, UV-Vis absorption).", "Measured: smallest direct gap 2.3 eV (powder, diffuse reflectance)."], "structure": {"origin_choice": 2, "cell": {"a": 3.535, "b": 11.564, "c": 4.222}, "sites": [["V", "4e", 0.25, 0.1018, 0.1119], ["O", "2a", 0.25, 0.25, 1.0065], ["O", "4e", 0.25, 0.1032, 0.4853], ["O", "4e", 0.25, 0.5687, 0.9962]], "relaxed_in": "r²SCAN+rVV10", "starting_structure": "a calculated one from the Materials Project"}, "ground_state": {"method": "r²SCAN+rVV10", "program": "dft", "energy_above_hull_meV_per_atom": 7, "band_gap_eV": 2.05, "magnetic_order": "none"}, "notes_on_the_results": {"notes": ["Spin–orbit coupling doesn't change the gap in r²SCAN on this structure, and so is taken not to change HSE06's.", "The remaining notes are on the crystal's structure and ground state.", "The crystal's relaxation moved far from the starting structure.", "The crystal lies 7 meV per atom above another structure of this formula, one from our own calculations in space group P4/nmm."]}, "run_times": {"this_property": ["HSE06 single point with band energies (14 atoms, 64 k-points, bands at 3 k-points): 36 s on 16 vCPUs (AMD EPYC).", "r²SCAN single point, 2 runs (14 atoms): 3 s (48 k-points) and 8 s (224 k-points) on 4 vCPUs (AMD EPYC).", "r²SCAN single point with band energies (14 atoms, 48 k-points, bands at 97 k-points): 3 s on 16 vCPUs (AMD EPYC).", "r²SCAN single point with band energies, 2 runs (14 atoms, 48 k-points): 4 s (bands at 8 k-points) and 5 s (bands at 31 k-points) on 4 vCPUs (AMD EPYC).", "r²SCAN+SOC single point with band energies (14 atoms, 48 k-points, with a search for the band edges): 79 s on 16 vCPUs (AMD EPYC).", "Together these used 33 vCPU-minutes.", "Of these, the runs added for a study of the band edges with spin–orbit coupling used 23 vCPU-minutes."]}}